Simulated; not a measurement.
{"formula": "Co2MnSi", "space_group": "P4/mmm", "property": "phonon-limited electrical resistivity", "method": {"name": "Harmonic phonons and their coupling to each spin's electrons by linear response in PBEsol, without spin–orbit coupling, and then the Boltzmann equation with the spins held in the ground state's order, whose result our own script scales to the converged plasma energies", "program": "dft", "known_error": "It leaves out magnons and disorder of the spins, and in our tests it gave 0.24 to 0.79 times the measured resistivities of seven magnets that are ordered at 300 K, and Fe's current a polarisation of 21%, against 77% measured in a film (arXiv:2412.20531)."}, "notes": ["The mesh of phonons stands for a supercell 12 Å wide.", "Magnons and disorder of the spins are left out. They add to the resistivity and mix the two spins' currents, the more so the nearer the ordering temperature is, which isn't calculated here.", "A magnet's phonons are interpolated plainly, with no correction from the mesh for the Fermi surface, which can put λ a fifth or more off.", "These numbers are for spins that are held in order, which can itself make directions differ. If the real crystal orders only below 300 K, or not at all, then at 300 K its current isn't polarised, and any disordered moments may scatter more than the phonons do.", "It's in PBEsol since we don't run r²SCAN's linear response on magnets.", "The remaining notes are on the crystal's structure and ground state.", "r²SCAN puts the magnetic metals Cr, Fe and Co too low in energy beside many of their compounds, so one that has been made can seem unstable, most of all where that element is among its competing phases.", "r²SCAN can give a metal moments that are too large, or that the real one lacks, and can choose the wrong order."], "caution": "Some of these results are doubtful; see the notes after them.", "structure": {"cell": {"a": 3.9, "c": 2.881}, "sites": [["Co", "2e", 0, 0.5, 0.5], ["Mn", "1a", 0, 0, 0], ["Si", "1c", 0.5, 0.5, 0]], "relaxed_in": "r²SCAN", "starting_structure": "a calculated one from the Open Quantum Materials Database"}, "values": {"resistivity_300K_microohm_cm": 7.2, "resistivity_by_axis_300K_microohm_cm": {"a": 6.1, "c": 11}, "current_weighted_mean_free_path_300K_nm": null, "size_of_the_currents_spin_polarisation_percent": null, "carriers_by_spin": {"majority": {"plasma_energy_eV": 3.7, "states_at_fermi_level_per_eV_per_atom": 0.33, "electron_phonon_coupling_lambda": 0.24, "transport_electron_phonon_coupling": 0.26}, "minority": {"has_next_to_no_states_at_fermi_level": true}}}, "measured": ["Measured on Co2MnSi (full-Heusler, Fm-3m): resistivity 21.7 μΩ cm (300 K, given as conductivity)."], "ground_state": {"method": "r²SCAN", "program": "dft", "energy_above_hull_meV_per_atom": 77, "magnetic_order": "ferromagnetic"}, "notes_on_the_results": {"notes": ["The values aren't for the structure given, but for the one to which it relaxes again in PBEsol, where its volume is 1.4% smaller. The moments within its atoms' spheres are 6% below the ground state's, and its net moment is 5.00 μB per formula unit, against the ground state's 5.00.", "The resistivity that is given without an axis is the inverse of the conductivity's mean over directions, any mean free path is a mean too, and each plasma energy a root mean square. The mean free path, weighted by the current, comes out at 3673 nm.", "The current is shared between the spins by Ziman's formula, as if only phonons scattered, and no collision flipped a spin. Its polarisation is then −30% in the mean over directions, and runs from −37% to +1% with the direction.", "One spin has only small pockets, whose carriers have few states of that spin to scatter to. By Ziman's formula they carry 65% of the current and give nearly all of the mean free path, and the other spin's own path is 7.09 nm. Such pockets depend much on the functional, and collisions that flip a spin would shorten their carriers' paths most. The resistivity rests on them too, and may be far too low. So the mean free path and the polarisation aren't among the values.", "Any mean free path isn't scaled to the converged plasma energies, and its convergence wasn't checked. With an eighth of the points on the mesh for the Fermi surface, the resistivity differs by up to 40%. For a spin that carries much of the current, the density of states on the mesh for the Fermi surface is 6% below the converged one, so λ is probably about as much too low. The phonons' own mesh wasn't refined. At q = (0.5, 0, 0), q = (0.5, 0, 0.5), q = (0.5, 0.5, 0) and q = (0.5, 0.5, 0.5) in the reciprocal axes of the cell that is given, where a distortion would double the primitive cell, the phonons are merely interpolated, so an instability there could be missed.", "The remaining notes are on the crystal's structure and ground state.", "The crystal lies 77 meV per atom above another structure of this formula, one from the Materials Project in space group Fm-3m."]}, "run_times": {"this_property": ["PBEsol single point (4 atoms, 200 k-points, spin-polarised): 5 s on 4 vCPUs (Intel Xeon).", "PBEsol relaxation (4 atoms, 882 k-points, spin-polarised, 6 steps): 12 s on 4 vCPUs (Intel Xeon).", "PBEsol relaxation (4 atoms, 4,608 k-points, spin-polarised, 4 steps): 17 s on 16 vCPUs (Intel Xeon).", "PBEsol DFPT electron–phonon coupling with its ground state and Boltzmann resistivity (4 atoms, 972 k-points, 36-point q-mesh, 18,432-point fine k- and q-mesh, spin-polarised): 12 min on 60 vCPUs (Intel Xeon).", "Together these used 12 vCPU-hours."]}}